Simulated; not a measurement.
{"formula": "Ac3Cu2AlO9", "space_group": "P-3m1", "property": "band gap", "method": {"name": "HSE06, without phonons or spin–orbit coupling, but for the values that name the coupling", "program": "dft", "known_error": "In our tests on nine magnetic oxides of copper, HSE06's gap was always wider than the measured one, by 1.4 eV on average."}, "notes": ["That is with the moments along c, and is only an estimate, since a magnet's band edges may be other states in the two methods.", "The remaining notes are on the crystal's structure and ground state.", "r²SCAN can choose the wrong magnetic order, or give one to a crystal that really has none."], "structure": {"cell": {"a": 5.52, "c": 6.749}, "sites": [["Cu", "2d", "1/3", "2/3", 0.3308], ["Al", "1a", 0, 0, 0], ["Ac", "1b", 0, 0, 0.5], ["Ac", "2d", "1/3", "2/3", 0.8339], ["O", "3f", 0.5, 0, 0.5], ["O", "6i", 0.1631, 0.8369, 0.1625]], "relaxed_in": "r²SCAN", "starting_structure": "a calculated one from the Alexandria database"}, "values": {"band_gap_eV": 1.81, "gap_type": "indirect", "valence_top_at": "A", "conduction_bottom_at": "L", "least_direct_gap_eV": 2.02, "least_direct_gap_at": "L", "band_gap_with_spin_orbit_eV": 1.74, "sizes_of_the_largest_moments_within_atomic_spheres_μB": {"Cu": 1.03, "O": 0.11}}, "ground_state": {"method": "r²SCAN", "program": "dft", "energy_above_hull_meV_per_atom": 28, "band_gap_eV": 0.6, "band_gap_with_spin_orbit_eV": 0.53, "magnetic_order": "antiferromagnetic"}, "notes_on_the_results": {"notes": ["The gap with spin–orbit coupling is HSE06's, less the 0.07 eV that the coupling takes from the gap in r²SCAN on this structure."]}, "run_times": {"this_property": ["HSE06 single point with band energies (15 atoms, 36 k-points, bands at 4 k-points, spin-polarised): 66 s on 32 vCPUs (Intel Xeon)."]}}